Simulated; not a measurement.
{"formula": "NbO2F", "space_group": "Cc", "property": "spontaneous polarisation and its reversal", "method": {"name": "r²SCAN, by the Berry phase along a path from a relaxed non-polar structure, at 0 K", "program": "The DFT code, with our own scripts for that structure, the path, the branch and the barrier", "known_error": "In our tests on 22 ferroelectric phases, the polarisation at 0 K was typically 28% from the one measured at finite temperature and usually too high, by half or more in all five with barriers under 5 meV per atom. At worst it was 6.6 times the measured one in SrBi₂Ta₂O₉ and 3.5 times in Sn₂P₂S₆, or 1.9 and 2.3 times other published values, which we took up only after seeing those misses. No measurement tests the barrier or the field."}, "notes": ["The polarisation is the change from the reference, a non-polar structure halfway to the reversed crystal, on the one branch that the Berry phase follows over 6 points of a path from there to the crystal, which are interpolated and not relaxed. It is the charge that this route carries, and one that moves other atoms, or turns whole molecules, can give another size or the opposite sign.", "The components add as vectors along the cell's oblique axes, and so aren't projections.", "The reference was relaxed with its symmetry held, and is given with its own axes, origin and order of sites.", "The reference is the top of the path. Another route could be easier.", "The ideal field comes from the path's steepest slope of the energy against the polarisation, with the whole crystal turning over at once. Real crystals switch at far lower fields, by moving the walls between domains, if they don't break down first.", "Of two far references that were found, DFT was given only the one that a learned potential, PET-OMat, chose after relaxing each itself. No value here is the potential's.", "References were sought only in the crystal's primitive cell. An antipolar order that needs a larger cell wasn't tried, and could lie far lower, even below the crystal.", "The remaining notes are on the crystal's structure and ground state.", "The gap in r²SCAN is typically 20 to 30% too narrow, by our tests."], "caution": "Some of these results are doubtful; see the notes after them.", "values": {"spontaneous_polarisation_μC_per_cm2": 30.7, "switching_barrier_upper_bound_meV_per_atom": 3.7, "polar_well_depth_upper_bound_meV_per_atom": 3.7, "ideal_switching_field_upper_bound_MV_per_cm": 2.0, "its_components_along_the_axes_μC_per_cm2": {"a": -37.4, "c": -25.7}, "quanta_between_branches_μC_per_cm2": {"a": 127, "c": 75.6}, "shifts_along_the_polarisation_Å": {"Nb": -0.08, "O1": -0.37, "O2": -0.18, "F": 0.0}, "reference_band_gap_eV": 2.36, "reference_energy_above_the_crystal_meV_per_atom": 3.7, "reference_structure": {"space_group": "Imma", "cell": {"a": 5.631, "b": 7.661, "c": 5.643}, "sites": [["Nb", "4e", 0, 0.25, 0.0291], ["O", "4a", 0, 0, 0], ["O", "4c", 0.25, 0.25, 0.25], ["F", "4d", 0.25, 0.25, 0.75]]}}, "structure": {"cell": {"a": 9.389, "b": 5.545, "c": 5.595, "beta": 125.55}, "sites": [["Nb", "4a", 0, 0.2183, 0], ["O", "4a", 0.0391, 0.0274, 0.7668], ["O", "4a", 0.2614, 0.3016, 0.2713], ["F", "4a", 0.4859, 0.0246, 0.7671]], "relaxed_in": "r²SCAN", "starting_structure": "a calculated one from the Materials Project"}, "ground_state": {"method": "r²SCAN", "program": "dft", "energy_above_hull_meV_per_atom": 37, "magnetic_order": "none"}, "notes_on_the_results": {"notes": ["The shifts of the crystal's sites run from the reference to the crystal, and are measured from the mean of the F atoms. The largest shift in any direction is 0.52 Å, of O.", "The path has a gap at every point that was calculated.", "The search went on to far references, which take a large shear, or a shift of over 1.2 Å for some atom or 0.56 Å as a root mean square. Their paths' values are printed only for comparison, since a real crystal may well not switch by so long a route.", "A far one, in space group C2/c, lies 113 meV per atom above the crystal. Its unrelaxed path's barrier is 659 meV per atom, and it carries 30.7 μC/cm².", "The remaining notes are on the crystal's structure and ground state.", "The crystal lies 37 meV per atom above another structure of this formula, one from our own calculations in space group P3_121."]}, "run_times": {"this_property": ["r²SCAN relaxation, 2 runs (8 atoms): 12 s (72 k-points, 7 steps) and 28 s (80 k-points, 15 steps) on 4 vCPUs (AMD EPYC).", "r²SCAN single point, 2 runs (8 atoms): 6 s (300 k-points) and 11 s (336 k-points) on 4 vCPUs (AMD EPYC).", "r²SCAN single point with band energies, 4 runs (8 atoms): from 5 s (4×4×4 k-mesh, bands at 10 k-points) to 14 s (72 k-points, bands at 154 k-points) on 4 vCPUs (AMD EPYC), summing to 38 s.", "r²SCAN single point with Berry-phase polarisation, 17 runs (8 atoms): from 16 s (6×6×6 k-mesh) to 57 s (7×7×7 k-mesh) on 4 vCPUs (AMD EPYC), summing to 11 min.", "The learned potential PET-OMat, screening of polarisation-switching paths (8 atoms, 2 paths): 21 s on 4 vCPUs (AMD EPYC).", "Together these used 53 vCPU-minutes."]}}